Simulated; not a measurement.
{"formula": "NiCl6F2", "space_group": "C2/m", "property": "band gap", "method": {"name": "HSE06, without phonons or spin–orbit coupling", "program": "dft", "known_error": "In our tests HSE06 left no gap in two magnets that are measured to have one of about 1 eV or more."}, "notes": ["The calculation keeps the crystal's symmetry, so it could miss a gap that needs orbitals or charges to order, or atoms to pair.", "The remaining notes are on the crystal's structure and ground state.", "r²SCAN+U+rVV10 can choose the wrong magnetic order, or give one to a crystal that really has none."], "caution": "Some of these results are doubtful; see the notes after them.", "structure": {"cell": {"a": 16.26, "b": 2.95, "c": 7.691, "beta": 99.28}, "sites": [["Ni", "2a", 0, 0, 0], ["Cl", "4i", 0.1483, 0, 0.4213], ["Cl", "4i", 0.15, 0, 0.6823], ["Cl", "4i", 0.1527, 0, 0.0535], ["F", "4i", 0.4997, 0, 0.1636]], "relaxed_in": "r²SCAN+U+rVV10 (U = 2.4 eV on Ni)", "starting_structure": "a calculated one from the Alexandria database"}, "values": {"band_gap_eV": 0.0, "sizes_of_the_largest_moments_within_atomic_spheres_μB": {"Ni": 1.58, "Cl": 0.21}}, "ground_state": {"method": "r²SCAN+U+rVV10", "program": "dft", "energy_above_hull_meV_per_atom": 159, "band_gap_eV": 0.0, "magnetic_order": "ferromagnetic", "kind_of_order_is_decided_in_this_method": false}, "notes_on_the_results": {"notes": ["Those differ slightly, which adds to the error of any difference between the runs, and can by itself fail a check.", "Neither spin has a gap at the Fermi level in HSE06.", "The remaining notes are on the crystal's structure and ground state.", "The crystal's relaxation began in space group P-1 with 9 atoms in the primitive cell, and ended within 0.03 Å of the higher symmetry of space group C2/m.", "Started from a learned potential's guess instead, DFT relaxes the crystal into another form, with space group P-1 and 21.42 Å³ per atom, which is 15 meV per atom lower, and which the energy above the hull doesn't count.", "The magnetic order is undecided, since the lowest states are too close to rank with confidence.", "The crystal comes out as a metal with its U, which suits insulators: a U favours moments, and an order of charges or orbitals that would open a gap can be missed."]}, "run_times": {"this_property": ["HSE06 single point with band energies, 2 runs (9 atoms, 108 k-points, bands at 11 k-points, spin-polarised): 49 to 66 s each on 16 vCPUs (AMD EPYC).", "PBEsol+U single point, 2 runs (9 atoms, 20 k-points, spin-polarised): 7 to 8 s each on 4 vCPUs (Intel Xeon).", "PBEsol+U search for the lowest filling of the orbitals (9 atoms, 20 k-points, spin-polarised, light settings): 5 s on 4 vCPUs (AMD EPYC).", "PBEsol+U single point, 4 runs (9 atoms, 20 k-points, spin-polarised): 8 to 45 s each on 4 vCPUs, summing to 1.7 min.", "Together these used 39 vCPU-minutes."]}}